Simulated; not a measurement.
{"formula": "NaLi2I2Br", "space_group": "Cmc2_1", "property": "effective masses", "method": {"name": "r²SCAN+rVV10 without spin–orbit coupling or phonons, as the bare bands' conductivity masses, averaged over each edge's carriers at 300 K", "program": "The DFT code and BoltzTraP2 26.3.1", "known_error": "In our tests against HSE06 with spin–orbit coupling, r²SCAN's mean masses were 8% off for the electrons of 12 semiconductors and 13% off for the holes of nine, which were mostly too light."}, "notes": ["A carrier's mass is the harmonic mean over directions.", "The distance to the next band is the least at one k-point, among the states within 0.1 eV of the edge.", "Spin–orbit coupling on its heavy atoms can change the masses markedly.", "Values are capped at 50 mₑ. A heavier mass is only rough, and the interpolation's noise can make it far too light.", "The remaining notes are on the crystal's structure and ground state.", "The gap of a halide in r²SCAN+rVV10 is typically 25 to 35% too narrow, by our tests.", "With spin–orbit coupling a gap in r²SCAN+rVV10 is usually too narrow, so it needn't be nearer the real one than the gap without."], "structure": {"cell": {"a": 13.274, "b": 7.938, "c": 7.418}, "sites": [["Na", "4a", 0, 0.1539, 0], ["Li", "8b", 0.1604, 0.3288, 0.4668], ["I", "8b", 0.1758, 0.3471, 0.8371], ["Br", "4a", 0, 0.1831, 0.3789]], "relaxed_in": "r²SCAN+rVV10", "starting_structure": "a calculated one from the Alexandria database"}, "values": {"electron_mass_mₑ": 0.38, "electron_masses_by_direction_mₑ": {"along a": 0.37, "along b": 0.38, "along c": 0.38}, "electron_density_of_states_mass_mₑ": 0.37, "effective_density_of_conduction_states_at_300_K_per_cm3": 5.7e+18, "conduction_bottom_at": "Γ", "distance_to_the_next_conduction_band_eV": 1.29, "hole_mass_mₑ": 2.7, "hole_masses_by_direction_mₑ": {"along c": 1.2, "along b": 3.8, "along a": "over 50"}, "hole_density_of_states_mass_mₑ": 5.1, "effective_density_of_valence_states_at_300_K_per_cm3": 2.9e+20, "valence_top_at": "Γ", "distance_to_the_next_valence_band_eV": 0.01}, "ground_state": {"method": "r²SCAN+rVV10", "program": "dft", "energy_above_hull_meV_per_atom": 50, "magnetic_order": "none"}, "notes_on_the_results": {"notes": ["Holes, whose edge lies at Γ: 1.21 mₑ along c, 3.80 along b and 53 along a, with a harmonic mean of 2.71. Their density-of-states mass, with all bands and valleys, is 5.13 mₑ. At the edge's own wavevector, the next band lies 0.06 eV lower. Among the states within 0.1 eV of the edge, that vertical distance falls to about 0.01 eV."]}, "run_times": {"this_property": ["r²SCAN+rVV10 single point with band energies, 6 runs (12 atoms, 3×3×3 k-mesh): from 8 s (bands at 35 k-points) to 36 s (bands at 320 k-points) on 16 vCPUs (Intel Xeon), summing to 2.2 min.", "BoltzTraP2, band interpolation and Boltzmann transport (12 atoms, 7 bands, 479 irreducible k-points): 10 s on 4 vCPUs (AMD EPYC).", "Together these used 36 vCPU-minutes."]}}